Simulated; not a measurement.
{"formula": "RbNpVCl6", "space_group": "P-31c", "property": "band gap", "method": {"name": "HSE06, without phonons or spin–orbit coupling", "program": "dft", "known_error": "We have no test on such magnets, and in our tests on four magnetic dioxides of actinides HSE06 missed the measured gap by 0.3 eV on average."}, "notes": ["Whether the gap is direct is judged in the zone of the magnetic cell, which is twice as large as the crystal's primitive cell and folds its bands.", "Excitations within a partly filled d shell can absorb light far below this gap.", "Spin–orbit coupling, which is left out, splits a partly filled f shell, and may change this gap markedly.", "The remaining notes are on the crystal's structure and ground state.", "A partly filled 5f shell has several states in r²SCAN, and a calculation can end in one that is up to 0.1 eV per atom above the lowest, with another gap and another ranking of the magnetic orders.", "The ground state's moments on neptunium are the spins alone, without the orbital moments that spin–orbit coupling brings. The real moments on neptunium, and their order, may be quite different, or they may vanish.", "r²SCAN puts the filled 5f levels of neptunium too high and the empty ones too low, so the real gap may be much wider than r²SCAN's, as it was by 1.5 to 2 eV in our tests of three dioxides.", "r²SCAN+U+rVV10 can choose the wrong magnetic order, or give one to a crystal that really has none."], "caution": "The crystal's structure or ground state is in some doubt; see the notes after the results.", "values": {"band_gap_eV": 3.78, "gap_type": "indirect, but nearly direct", "least_direct_gap_eV": 3.8, "band_gap_with_spin_orbit_eV": null, "sizes_of_the_largest_moments_within_atomic_spheres_μB": {"Np": 3.7, "V": 2.5}}, "structure": {"cell": {"a": 6.785, "c": 14.19}, "sites": [["Rb", "2b", 0, 0, 0], ["Np", "2c", "1/3", "2/3", 0.25], ["V", "2d", "2/3", "1/3", 0.25], ["Cl", "12i", 0.0271, 0.3782, 0.6455]], "relaxed_in": "r²SCAN+U+rVV10 (U = 1 eV on V)", "starting_structure": "a calculated one from the Alexandria database"}, "ground_state": {"method": "r²SCAN+U+rVV10", "program": "dft", "energy_above_hull_meV_per_atom": 82, "band_gap_eV": 1.9, "band_gap_with_spin_orbit_eV": 1.74, "magnetic_order": "antiferromagnetic", "kind_of_order_is_decided_in_this_method": false}, "notes_on_the_results": {"notes": ["HSE06 with spin–orbit coupling isn't set up here for magnets. The change that the coupling makes in r²SCAN+U+rVV10 would leave a gap of 3.62 eV, but what it does to this partly filled shell there needn't hold in HSE06.", "The remaining notes are on the crystal's structure and ground state.", "The magnetic order is undecided, since the states that were compared may fill their orbitals differently.", "In its magnetic order, a distortion strains the crystal by up to 1.4% and shifts atoms by up to 0.07 Å, which is averaged out in the structure that is given.", "The ground state's band edges weren't searched for again with spin–orbit coupling, so its gap with that may be too wide."]}, "run_times": {"this_property": ["HSE06 single point with band energies, 2 runs (36 atoms, 6 k-points, bands at 6 k-points, spin-polarised): 39 to 40 min each on 32 vCPUs (Intel Xeon).", "PBEsol+U single point, 2 runs (36 atoms, 4 k-points, spin-polarised): 63 s to 12 min each on 4 vCPUs (Intel Xeon).", "PBEsol+U search for the lowest filling of the orbitals (36 atoms, 4 k-points, spin-polarised, light settings): 2.5 min on 4 vCPUs (Intel Xeon).", "Together these used 43 vCPU-hours."]}}